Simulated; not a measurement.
{"formula": "BaCa2In6O12", "space_group": "P-6", "property": "piezoelectric response", "method": {"name": "r²SCAN, from the Berry phases and stresses of strained cells, the Born charges and the vibrations at Γ, at 0 K", "program": "dft", "known_error": "In our tests of r²SCAN on three crystals like wurtzite, d₃₃ was 2 to 20% from the measured one, and a soft crystal's coefficients, or those whose electrons' and atoms' parts largely cancel, can be much further off."}, "notes": ["The coefficients are the independent ones of one domain, in Voigt's notation, with x along a and y in the plane of a and b. e is for a held strain, and d for a free crystal. Both change sign in the inverted crystal.", "The remaining notes are on the crystal's structure and ground state.", "The gap in r²SCAN is typically 20 to 30% too narrow, by our tests."], "values": {"largest_longitudinal_e_C_per_m2": 0.26, "largest_longitudinal_d_pC_per_N": 2.0, "largest_shear_d_pC_per_N": 4.0, "size_of_hydrostatic_d_pC_per_N": 0.0, "largest_longitudinal_g_mV_m_per_N": 13.9, "largest_thickness_coupling_k2_percent": 0.2, "largest_shear_thickness_coupling_k2_percent": 0.7, "largest_clamped_film_e31f_C_per_m2": 0.38, "largest_harvesting_figure_GPa": 0.97, "e_C_per_m2": {"e11": -0.06, "e22": 0.25}, "d_pC_per_N": {"d11": -0.5, "d22": 2.0}, "elastic_constants_GPa": {"C11": 234, "C12": 107, "C13": 94.5, "C33": 297, "C44": 59.6}}, "structure": {"cell": {"a": 9.907, "c": 3.249}, "sites": [["Ba", "1a", 0, 0, 0], ["Ca", "1c", "1/3", "2/3", 0], ["Ca", "1f", "2/3", "1/3", 0.5], ["In", "3j", 0.005, 0.3531, 0], ["In", "3k", 0.3525, 0.3482, 0.5], ["O", "3j", 0.1126, 0.8019, 0], ["O", "3j", 0.5316, 0.3975, 0], ["O", "3k", 0.1304, 0.5285, 0.5], ["O", "3k", 0.2859, 0.1017, 0.5]], "relaxed_in": "r²SCAN", "starting_structure": "a calculated one from the Materials Project"}, "ground_state": {"method": "r²SCAN", "program": "dft", "energy_above_hull_meV_per_atom": 0, "magnetic_order": "none"}, "notes_on_the_results": {"notes": ["The longitudinal e is largest in size along (x, y, z) = (0.07, 1.00, 0.00), at +0.26 C/m². Of that, +0.02 comes from the electrons with the atoms held, and +0.24 from the atoms' shifts, to which the vibration at 126 cm⁻¹ (65% In, 19% Ca and 11% O, by kinetic energy) gives +0.14.", "A plate's most nearly longitudinal thickness vibration has a coupling k² of up to 0.2%, with the plate's normal along (x, y, z) = (0.07, 1.00, 0.00). Along it, the static permittivity with the cell held is 16.3, and the stiffness against stretching is 234 GPa. A shear thickness vibration's k² is up to 0.7%, with the normal along (x, y, z) = (0.56, 0.83, 0.00). Its motion is along (x, y, z) = (0.83, −0.56, 0.00), with an e of 0.26 C/m² in size and a stiffness at zero field of 63.7 GPa. The static permittivity along that normal is 16.3.", "In a film that its substrate holds in the plane, the transverse coefficient e₃₁,f, which is the charge on its faces for a stretch in the plane, is up to 0.38 C/m² in size, with the film's normal along (x, y, z) = (0.07, 1.00, 0.00). With that normal, e₃₁,f is −0.37 C/m² for a stretch along (x, y, z) = (1.00, −0.07, 0.00), against −0.10 for one across that. Of the −0.37, −0.04 comes from the electrons with the atoms held, and −0.33 from the atoms' shifts, to which the vibration at 126 cm⁻¹ (65% In, 19% Ca and 11% O, by kinetic energy) gives −0.20. The harvesting figure e₃₁,f²/ε is up to 0.97 GPa, with the normal along (x, y, z) = (0.07, 1.00, 0.00), where the film's relative permittivity is 16.4.", "In size, the largest longitudinal d is 2.0 pC/N, along (x, y, z) = (0.07, 1.00, 0.00). The largest voltage coefficient g of a plate with electrodes on its faces, which is d over the free crystal's permittivity, both along its normal, is 13.9 mV m/N, along (x, y, z) = (0.07, 1.00, 0.00). The largest shear coefficient of any cut is 4.0 pC/N in size, with the field along (x, y, z) = (0.56, 0.83, 0.00), and the shear in a plane that contains the field. The crystal isn't polar, so an equal pressure on all sides gives no polarisation.", "The remaining notes are on the crystal's structure and ground state.", "The crystal's relaxation began in space group P3 with 21 atoms in the primitive cell, and ended within 0.03 Å of the higher symmetry of space group P-6."]}, "run_times": {"this_property": ["r²SCAN DFPT Γ-point phonons, permittivity and Born charges with their ground state (21 atoms, 81 k-points, further k-points of its own for the field's response): 73 s on 16 vCPUs (AMD EPYC).", "r²SCAN single point with Berry-phase polarisation, 3 runs (21 atoms, 72 k-points): 33 to 34 s each on 4 vCPUs (Intel Xeon), summing to 1.7 min.", "r²SCAN single point with Berry-phase polarisation, 2 runs (21 atoms, 72 k-points): 15 to 28 s each on 16 vCPUs.", "Together these used 38 vCPU-minutes."]}}